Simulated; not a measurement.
{"formula": "In(TeO3)F", "space_group": "P2_1/c", "property": "one free layer's structure and bands, and the energy to peel it off the crystal", "method": {"name": "r²SCAN+rVV10, with HSE06 for the gap that is marked so", "program": "dft", "known_error": "In our tests its exfoliation energies lay within the wide scatter of measurements for three crystals and 35% under the one measurement for a fourth, the gaps of 11 monolayers were on average a fifth narrower than tunnelling spectra give on a substrate (which itself narrows them), and the ionisation energies of three dichalcogenides were within 0.15 eV of the usual values on a substrate, so that with the narrow gaps their affinities came out 0.4 to 0.6 eV too large, while wide-gap BN's ionisation energy was 1.5 eV too small. Those tests were all without HSE06."}, "notes": ["X lies along the layer's a, and Y along its b.", "The layer's other figures leave out spin–orbit coupling.", "The shortest contact between the crystal's layers is Te–F.", "The layer was relaxed with about 14 Å of vacuum between its images, keeping its symmetry, and wasn't tested for distortions or unstable vibrations. Its cell is converged to about 0.3% by its stress, with any steps made between relaxations in fixed cells.", "The space group and the ground state are the bulk crystal's, as are the sizes of the errors in the later notes, though their warnings about the method hold for the layer too.", "The remaining notes are on the crystal's structure and ground state.", "The gap in r²SCAN+rVV10 is typically 20 to 30% too narrow, by our tests."], "caution": "Some of these results are doubtful; see the notes after them.", "structure": {"free_layer": {"layer_group_in_its_standard_setting": "p2_1/b11", "cell": {"a": 5.331, "b": 7.777, "gamma": 90.0}, "columns": ["element", "x", "y", "height_Å"], "atoms": [["In", 0.2342, 0.6691, -1.129], ["In", 0.2658, 0.1691, -1.129], ["In", 0.7342, 0.8309, 1.129], ["In", 0.7658, 0.3309, 1.129], ["Te", 0.7165, 0.8577, -2.422], ["Te", 0.7835, 0.3577, -2.422], ["Te", 0.2165, 0.6423, 2.422], ["Te", 0.2835, 0.1423, 2.422], ["O", 0.577, 0.6297, -2.195], ["O", 0.923, 0.1297, -2.195], ["O", 0.0696, 0.4243, -1.31], ["O", 0.4304, 0.9243, -1.31], ["O", 0.5925, 0.3309, -0.8], ["O", 0.9075, 0.8308, -0.8], ["O", 0.0925, 0.1691, 0.8], ["O", 0.4075, 0.6691, 0.8], ["O", 0.5696, 0.0757, 1.31], ["O", 0.9304, 0.5757, 1.31], ["O", 0.077, 0.8703, 2.195], ["O", 0.423, 0.3703, 2.195], ["F", 0.0578, 0.7173, -3.057], ["F", 0.4422, 0.2173, -3.057], ["F", 0.5578, 0.7827, 3.057], ["F", 0.9422, 0.2827, 3.057]], "relaxed_in": "r²SCAN+rVV10"}, "bulk_crystal": {"cell": {"a": 8.135, "b": 5.359, "c": 7.87, "beta": 88.37}, "sites": [["In", "4e", 0.1379, 0.2276, 0.3238], ["Te", "4e", 0.2974, 0.706, 0.1359], ["O", "4e", 0.0988, 0.5994, 0.668], ["O", "4e", 0.161, 0.0766, 0.5695], ["O", "4e", 0.2707, 0.5656, 0.3576], ["F", "4e", 0.3777, 0.051, 0.2781]], "relaxed_in": "r²SCAN+rVV10", "starting_structure": "a measured one from the Crystallography Open Database"}}, "values": {"exfoliation_energy_meV_per_Å2": 24.9, "exfoliation_energy_meV_per_atom": 44, "layer_band_gap_eV": 4.21, "layer_gap_is_direct": null, "layer_least_direct_gap_eV": 4.23, "layer_least_direct_gap_at": "a point 0.1 of the way from Γ to Y", "layer_band_gap_hse06_eV": 5.08, "layer_band_gap_with_spin_orbit_eV": 4.18, "layer_ionisation_energy_eV": 6.97, "layer_electron_affinity_eV": 2.76, "layer_magnetic_order": "none", "layer_thickness_between_outermost_nuclei_Å": 6.11, "layer_strain_when_freed_percent": {"least": -1.2, "greatest": -0.5}, "layer_spacing_in_the_crystal_Å": 8.13, "shortest_contact_between_layers_Å": 2.87}, "ground_state": {"method": "r²SCAN+rVV10", "program": "dft", "energy_above_hull_meV_per_atom": 0, "magnetic_order": "none"}, "notes_on_the_results": {"notes": ["The layer's gap comes out indirect, with its valence top at a point 0.4 of the way from Γ to X and its conduction bottom at Γ, but by under 0.1 eV, too little for the method to settle.", "In HSE06, by the DFT code, at the same positions and without spin–orbit coupling, the layer's gap is 5.08 eV, direct or nearly so. The crystal's gap in HSE06 is 4.86 eV.", "In the DFT code's r²SCAN+rVV10, the layer's gap is 4.18 eV with spin–orbit coupling and 4.21 eV without."]}, "run_times": {"this_property": ["r²SCAN+rVV10 single point, 16 runs (24 atoms, 60 k-points): 6 to 12 s each on 16 vCPUs (AMD EPYC), summing to 2.1 min.", "r²SCAN+rVV10 single point, 3 runs (24 atoms, cell with vacuum): from 14 s to 19 s (both of those: 15 k-points) on 4 vCPUs (AMD EPYC), summing to 50 s.", "r²SCAN+rVV10 relaxation in a fixed cell, 4 runs (24 atoms, 15 k-points, cell with vacuum): from 10 s (6 steps) to 14 s (7 steps) on 16 vCPUs (AMD EPYC), summing to 50 s.", "r²SCAN+rVV10 single point with band energies, 6 runs (24 atoms, cell with vacuum): from 13 s (15 k-points, bands at 21 k-points) to 19 s (12 k-points, bands at 44 k-points) on 16 vCPUs (AMD EPYC), summing to 89 s.", "HSE06 single point with band energies (24 atoms, 8 k-points, bands at 2 k-points, cell with vacuum): 31 s on 32 vCPUs (AMD EPYC).", "HSE06 single point with band energies (24 atoms, 18 k-points, bands at 2 k-points): 23 s on 16 vCPUs (AMD EPYC).", "r²SCAN+rVV10+SOC single point with band energies (24 atoms, 12 k-points, bands at 17 k-points, cell with vacuum): 45 s on 16 vCPUs (AMD EPYC).", "Together these used 1.8 vCPU-hours."]}}